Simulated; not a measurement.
{"formula": "PdSe6Br2", "space_group": "P-1", "property": "dielectric response", "method": {"name": "r²SCAN perturbation theory for the field, and r²SCAN+rVV10 finite displacements for the vibrations, at 0 K", "program": "dft", "known_error": "In our tests against measurements, in r²SCAN, electronic permittivities over 5, in transition metals' compounds, were typically 16% too high (12 crystals), and static ones under 20 in those compounds were 13% off (10, mostly measured at room temperature)."}, "notes": ["In our tests on crystals that have gaps under 1.5 eV and no Pb or Bi, the electronic permittivity was up to 40% off.", "The indices and the reflectance, at normal incidence, hold well below the gap and above the vibrations, and the polarisability is by Clausius and Mossotti's relation. A single permittivity is a mean over directions, and the single index and the reflectance follow from the mean electronic permittivity. The principal indices are listed lowest first, and the birefringence is their spread.", "Tensors have x along a and y in the plane of a and b, and a Born tensor is that of the atom at its site's listed position, with a row for each direction of the field. An element's sites are numbered in the structure's order.", "The listed frequencies are harmonic, at Γ and transverse, with each degenerate set given once. Stability away from Γ wasn't calculated."], "caution": "Some of these results are doubtful; see the notes after them.", "values": {"static_permittivity": 9.83, "electronic_permittivity": 7.88, "ionic_permittivity": 1.96, "refractive_index": 2.81, "principal_refractive_indices": [2.365, 2.825, 3.171], "birefringence": 0.806, "reflectance_below_the_gap": 0.225, "electronic_polarisability_Å3_per_formula_unit": 39.9, "static_permittivity_tensor": [[7.42, 0.73, -0.23], [0.73, 11.0, -0.2], [-0.23, -0.2, 11.1]], "electronic_permittivity_tensor": [[5.66, -0.2, -0.37], [-0.2, 8.48, -0.94], [-0.37, -0.94, 9.48]], "born_charges_e": [{"site": "Pd", "mean": 0.45, "tensor": [[0.6, -0.2, 0.09], [-0.49, 0.46, 0.03], [0.24, -0.08, 0.3]]}, {"site": "Se1", "mean": 0.28, "tensor": [[0.2, 0.53, 0.31], [0.55, 0.72, 0.26], [0.03, -0.14, -0.1]]}, {"site": "Se2", "mean": 0.68, "tensor": [[0.84, -0.33, -0.26], [-0.42, 0.65, 0.36], [-0.26, 0.6, 0.56]]}, {"site": "Se3", "mean": 0.2, "tensor": [[-0.14, -0.16, -0.16], [0.03, -0.02, -0.38], [-0.02, -0.07, 0.76]]}, {"site": "Br", "mean": -1.39, "tensor": [[-1.21, 0.06, 0.07], [0.08, -1.58, -0.26], [0.12, -0.35, -1.37]]}], "infrared_active_frequencies_cm-1": [57, 77, 89, 94, 100, 127, 133, 210, 227, 238, 259, 274], "permittivity_that_each_adds": [0.56, 0.5, 0.22, 0.37, 0.06, 0.13, 0.02, 0.02, 0.0, 0.05, 0.03, 0.01], "other_optical_frequencies_cm-1": [51, 55, 63, 67, 82, 101, 126, 176, 200, 223, 240, 275], "highest_polar_longitudinal_frequency_cm-1": 274}, "structure": {"cell": {"a": 4.367, "b": 7.592, "c": 8.025, "alpha": 66.25, "beta": 87.29, "gamma": 80.66}, "sites": [["Pd", "1a", 0, 0, 0], ["Se", "2i", 0.065, 0.5177, 0.7607], ["Se", "2i", 0.156, 0.73, 0.2859], ["Se", "2i", 0.1749, 0.2142, 0.4879], ["Br", "2i", 0.4026, 0.831, 0.8674]], "relaxed_in": "r²SCAN+rVV10", "starting_structure": "a calculated one from the Materials Project"}, "ground_state": {"method": "r²SCAN+rVV10", "program": "dft", "energy_above_hull_meV_per_atom": 4, "magnetic_order": "none"}, "notes_on_the_results": {"notes": ["The least direct gap is only 0.94 eV in r²SCAN+rVV10, whose gaps are usually too narrow, so the electronic permittivity and the figures that grow with it may be too large. In our tests r²SCAN's ε∞ was 7% above measurement in GaAs, but 29% in Cu₂O, whose band edge has d states.", "Of the 1.96 that the ions add to the mean permittivity, 0.56 comes from the vibration at 57 cm⁻¹ (kinetic energy 43% Br, 41% Se and 16% Pd), 0.50 from that at 77 cm⁻¹ (49% Br, 31% Se and 21% Pd) and 0.37 from that at 94 cm⁻¹ (44% Se, 42% Br and 14% Pd). The polar vibrations' mean frequency, weighted by what each adds and taken over inverse squares, is 76 cm⁻¹.", "The lowest optical vibration's kinetic energy is 61% Se and 39% Br, and the highest one's 100% Se.", "The structure's symmetry forbids piezoelectricity.", "The remaining notes are on the crystal's structure and ground state.", "In our tests on compounds of Rh, Ir, Pd, Pt or Au with oxygen or a halogen, so narrow a gap in r²SCAN+rVV10 was typically 45 to 65% narrower than HSE06's, which may itself be too wide."]}, "run_times": {"this_property": ["r²SCAN+rVV10 finite-difference Γ-point phonons with their ground state (9 atoms, 96 k-points): 2.9 min on 16 vCPUs (Intel Xeon).", "r²SCAN DFPT permittivity and Born charges with their ground state (9 atoms, 96 k-points, further k-points of its own for the field's response): 61 s on 16 vCPUs (AMD EPYC).", "Together these used 62 vCPU-minutes."]}}